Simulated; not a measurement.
{"formula": "DyMnSi", "space_group": "Pnma", "property": "orbital make-up of the electronic states", "method": {"name": "r²SCAN, with Löwdin's projections of the states", "program": "our DFT code", "known_error": "In our tests on 61 crystals, our DFT code and VASP agreed within 0.05 eV on a centre and 1 point on a share nine times in ten, but another choice of orbitals often changes a share by 10 to 60% of itself, and typically moves a centre by 0.1 eV, or by 0.3 for an early metal's d and 0.7 for a metal's p."}, "notes": ["Our DFT code projects the states on free atoms' orbitals, made orthogonal by Löwdin's method, and our own script averages over energy, so counts and shares are approximate.", "A shell's centre is the mean energy of the middle 80% of its filled states, over all its element's atoms, and its marks are the means around their 10% and 90% points. Its count includes its share of the bonds, so a formally empty shell has one too.", "Energies are from the Fermi level, and states are counted down to −12 eV, or −17 for Dy 5d and Si 3p. A shell may have gaps between its marks, so its centre is a mean and needn't be a level. Weight in a distant band can pull a mark far out, and the centre too.", "Densities of states are of both spins, and are converged to about 5%, except beside narrow peaks and in dips. Those at the Fermi level are averaged over about 0.1 eV, so beside a steep edge they take in its tail.", "The rest of the states lies in shells that aren't named, such as most elements' outer s, or in no orbital, as between the atoms. Most metals' empty p shells aren't projected on, so their neighbours' counts and shares take in part of that weight.", "The d shell of Dy is wide enough to take in part of the neighbours' states, so its weight in the filled states and at the Fermi level can be too high.", "The remaining notes are on the crystal's structure and ground state.", "A real form can lie above another if it is made at high pressure or temperature. DFT can also misrank two forms, as r²SCAN puts rutile above anatase, and hcp Co above bcc.", "Dy is calculated as trivalent, with its 4f electrons held in the core, so their moment and levels are left out. Its PAW file is pslibrary's, regenerated with an added f projector that was set by agreement with VASP.", "A non-collinear magnetic order, of which none was calculated, may be lower.", "r²SCAN can give a metal moments that are too large, or that the real one lacks, and can choose the wrong order.", "r²SCAN's large moments on Mn made several metals' volumes over 5% too large in our tests."], "caution": "The crystal's structure or ground state is in some doubt; see the notes after the results.", "structure": {"cell": {"a": 6.964, "b": 4.121, "c": 7.931}, "sites": [["Dy", "4c", 0.0171, 0.25, 0.1844], ["Mn", "4c", 0.1456, 0.25, 0.5626], ["Si", "4c", 0.2796, 0.25, 0.8865]], "relaxed_in": "r²SCAN", "starting_structure": "a calculated one from the Materials Project"}, "values": {"filled_shells": {"Dy 5d": {"electrons_per_atom": 2.3, "centre_eV": -2.31, "lower_mark_eV": -6.7, "upper_mark_eV": -0.2}, "Mn 3d": {"electrons_per_atom": 5.6, "centre_eV": -3.04, "lower_mark_eV": -4.2, "upper_mark_eV": -1.1}, "Si 3p": {"electrons_per_atom": 3.4, "centre_eV": -2.7, "lower_mark_eV": -4.7, "upper_mark_eV": -1.1}}, "states_at_the_fermi_level_per_eV_per_atom": 0.73, "mean_states_per_eV_per_atom_in_ranges_from_the_fermi_level": {"−1.5 to 0 eV": 0.58, "−0.3 to 0 eV": 0.7, "0 to 0.3 eV": 0.62, "0 to 1.5 eV": 0.71}, "shares_at_the_fermi_level_percent": {"Dy 5d": 46, "Mn 3d": 36, "Si 3p": 7, "the rest": 12}, "states_at_the_fermi_level_per_eV_per_atom_of_its_element": {"Dy 5d": 1.0, "Mn 3d": 0.77, "Si 3p": 0.15}}, "ground_state": {"method": "r²SCAN", "program": "our DFT code", "energy_above_hull_meV_per_atom": 7, "magnetic_order_without_4f_moments": "antiferromagnetic"}, "notes_on_the_results": {"notes": ["Within 1.5 eV of the Fermi level the density of states, per eV and atom and averaged over about 0.1 eV, is highest (1.18) at +1.00 eV. Within 1.5 eV of the Fermi level it is lowest (0.33) at −0.65 eV.", "The remaining notes are on the crystal's structure and ground state.", "The crystal lies 7 meV per atom above another structure of this formula, one built by analogy with a form of YMnSi, in space group P4/nmm."]}, "run_times": {"this_property": ["Our DFT code, r²SCAN single point with density of states (12 atoms, 225 k-points, 1,440-point k-mesh for the density of states, spin-polarised): 2.1 min on 16 vCPUs (AMD EPYC)."]}}